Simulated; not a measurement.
{"formula": "CaRh3O4", "space_group": "Pm-3n", "property": "magnetic ground state among collinear orders", "method": {"name": "r²SCAN", "program": "dft", "known_error": "On oxides and halides that come out as metals without a U in our tests, it told rightly whether a magnet has a net moment or is an antiferromagnet in 25 of 44, and gave moments to 32 of 38 that have no magnetic order. Its competing phases and elements may have used any of our builds. Put on one zero, their energies agreed within 0.13 meV per atom in nine of ten, but about one magnetic run in fifty ended in another state."}, "notes": ["The moments are spins alone, and a site's is that within a sphere whose radius is about 0.4 of its atom's shortest bond.", "Without a U, r²SCAN can turn an insulating oxide or halide with moments into a metal.", "r²SCAN can give a metal moments that are too large, or that the real one lacks, and can choose the wrong order."], "caution": "Some of these results are doubtful; see the notes after them.", "values": {"magnetic_order": "ferromagnetic", "kind_of_order_is_decided_in_this_method": false, "net_moment_μB_per_formula_unit": 1.1, "magnetisation_T": 0.14, "site_moments_μB": {"Rh": 0.22, "O": 0.07}, "spin_polarisation_at_fermi_level_percent": -56, "list_of_orders": [{"order": "parallel spins", "energy_meV_per_magnetic_atom": 0}, {"order": "parallel spins on Rh with the smaller Rh opposed (0.2 μB on only 1/3 of the Rh)", "energy_meV_per_magnetic_atom": 3.9}, {"order": "spins opposed in half of the Rh–Rh pairs at 2.84 Å, none at 3.48 Å and 2/3 at 5.69 Å (0.2 μB on only 2/3 of the Rh)", "energy_meV_per_magnetic_atom": 4.0}, {"order": "spins opposed in all of the Rh–Rh pairs at 2.84 Å and none at 5.69 Å (0.2 μB on only 1/3 of the Rh)", "energy_meV_per_magnetic_atom": 4.2}]}, "structure": {"cell": {"a": 5.685}, "sites": [["Ca", "2a", 0, 0, 0], ["Rh", "6c", 0.25, 0, 0.5], ["O", "8e", 0.25, 0.25, 0.25]], "relaxed_in": "r²SCAN", "starting_structure": "a calculated one from the Alexandria database"}, "ground_state": {"method": "r²SCAN", "program": "dft", "energy_above_hull_meV_per_atom": 39}, "notes_on_the_results": {"notes": ["By their coarse meshes of k-points, the list's energies can be several meV off.", "The polarisation is averaged over about 0.1 eV, and is negative since it favours the minority spin.", "The magnetic order is undecided, since a rougher run with opposed spins, which are slight within the atomic spheres, ended near or below parallel spins and wasn't followed up. The values are for the lowest of the other states.", "No state is clearly lower than this one, of those found from ten collinear starts. The list's distances and energies, per Rh, are from rougher runs with fewer k-points, on the structure relaxed from parallel spins. With the two compared states relaxed and with the full k-points, the best other state (spins opposed in all of the pairs at 2.84 Å and none at 5.69 Å) lies 4.5 meV per Rh higher. The list leaves out further states, from +4.4 up. One rougher run, whose opposed spins are slight within the atomic spheres, ended 3.8 meV per Rh above parallel spins, and isn't counted among the other states. So parallel spins may lead by less or not at all."]}}